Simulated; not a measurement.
{"formula": "Na2MgThTe4", "space_group": "P2/m", "property": "spin–orbit splittings at the band edges", "method": {"name": "r²SCAN with spin–orbit coupling", "program": "dft", "known_error": "In our tests on 11 semiconductors with no atom heavier than tellurium, r²SCAN's split-off energies were typically 5% under the measured ones (in Carrier and Wei, arXiv:cond-mat/0403409), while its gaps are usually too narrow, and its spin splittings have had only one test against measurement (Sakano et al., arXiv:1205.3005)."}, "notes": ["The bands, and so the gap, were made self-consistent with spin–orbit coupling, with no atom moved.", "The crystal has an inversion, which with time reversal keeps every level twofold, so no band's spins are split.", "The remaining notes are on the crystal's structure and ground state.", "The gap in r²SCAN+rVV10 is typically 20 to 30% too narrow, by our tests.", "With spin–orbit coupling a gap in r²SCAN+rVV10 is usually too narrow, so it needn't be nearer the real one than the gap without."], "caution": "Some of these results are doubtful; see the notes after them.", "values": {"r²SCAN_gap_without_the_coupling_eV": 1.52, "r²SCAN_gap_with_the_coupling_eV": 1.34, "valence_top_at": "Γ", "conduction_bottom_at": "Γ", "valence_spin_splitting_meV": 0, "valence_spin_splitting_coefficient_α_eV_Å": 0, "conduction_spin_splitting_meV": 0, "conduction_spin_splitting_coefficient_α_eV_Å": 0}, "structure": {"cell": {"a": 7.56, "b": 4.442, "c": 7.856, "beta": 109.07}, "sites": [["Na", "1a", 0, 0, 0], ["Na", "1e", 0.5, 0.5, 0], ["Mg", "1f", 0, 0.5, 0.5], ["Th", "1g", 0.5, 0, 0.5], ["Te", "2m", 0.2319, 0, 0.7261], ["Te", "2n", 0.2477, 0.5, 0.2586]], "relaxed_in": "r²SCAN+rVV10", "starting_structure": "a calculated one from the Alexandria database"}, "ground_state": {"method": "r²SCAN+rVV10", "program": "dft", "energy_above_hull_meV_per_atom": 27, "magnetic_order": "none"}, "notes_on_the_results": {"notes": ["Without the coupling, the valence edge at Γ has three levels within 214 meV. With it, the second pair of levels there lies 153 meV lower than the first, and the third 416 meV lower. The closest fit to one threefold level has a split-off energy of 305 meV. That doesn't count as a value, since without the coupling another level lies only 141 meV beyond them, and may be among those pairs.", "Without the coupling, the conduction edge isn't a threefold level that lies clear of the other bands, so it gets no split-off energy."]}, "run_times": {"this_property": ["r²SCAN single point, 2 runs (8 atoms): 10 s (36 k-points) and 29 s (144 k-points) on 4 vCPUs (Intel Xeon).", "r²SCAN single point with band energies, 2 runs (8 atoms, 36 k-points): 13 s (bands at 21 k-points) and 18 s (bands at 108 k-points) on 4 vCPUs (Intel Xeon).", "r²SCAN+SOC single point with band energies (8 atoms, 36 k-points, with a search for the band edges over many further k-points): 13 s on 16 vCPUs (Intel Xeon).", "Together these used 8.1 vCPU-minutes."]}}